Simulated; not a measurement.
{"material": "amorphous La₅₈Al₄₂ oxide", "nominal_atomic_percent": {"Al": 16.8, "La": 23.2, "O": 60.0}, "how_its_cells_were_made": "The learned potential PET-MAD-S 1.6 cooled 6 melts of about 100 atoms (starting temperature 3500 to 4300 K) at 78 to 95 K/ps, with its pressure corrected to DFT's, to 45% of their starting temperature, and then to 300 K in a few ps. VASP, in r²SCAN+rVV10 without spin, then relaxed each glass's atoms and volume at 0 K. Springs kept the hot anions from pairing. So fast a quench leaves more disorder than a real glass has, and the composition may really crystallise or unmix.", "cell": "Number 6 of 6. One cell's values scatter about the glass's.", "atoms_in_the_cell": {"Al": 17, "La": 23, "O": 60}, "structure": {"method": "A learned potential's quench, last relaxed in r²SCAN+rVV10 by our DFT code.", "cubic_cell_side_angstrom": 11.388, "positions_angstrom": {"Al": [[7.64, 1.53, 3.09], [4.62, 1.99, 9.16], [4.55, 0.5, 2.65], [1.6, 10.05, 8.15], [9.39, 10.41, 3.14], [4.79, 9.25, 1.6], [3.87, 4.68, 8.35], [3.89, 7.34, 3.62], [6.25, 1.31, 0.19], [10.89, 5.93, 0.68], [10.32, 3.28, 9.99], [8.71, 7.57, 4.4], [2.2, 2.64, 4.87], [3.85, 4.58, 5.59], [7.79, 10.24, 0.51], [2.39, 2.53, 2.25], [4.85, 10.4, 7.69]], "La": [[7.43, 7.27, 1.41], [6.33, 6.54, 6.17], [10.2, 1.66, 5.08], [10.93, 1.13, 1.28], [6.26, 10.07, 4.93], [9.03, 4.47, 3.16], [0.85, 5.63, 4.47], [6.07, 2.19, 5.88], [7.84, 8.1, 8.84], [9.17, 4.51, 7.31], [10.62, 8.47, 6.63], [2.0, 10.65, 4.39], [1.58, 2.38, 7.97], [1.69, 8.07, 1.2], [10.64, 9.73, 10.42], [4.37, 7.68, 9.96], [6.82, 4.69, 10.39], [0.61, 6.36, 9.03], [2.52, 4.33, 11.19], [5.47, 4.19, 2.95], [3.07, 8.05, 6.41], [8.19, 0.8, 8.69], [2.75, 0.12, 10.91]], "O": [[1.3, 1.36, 5.68], [5.89, 0.89, 3.71], [1.24, 9.82, 6.43], [8.08, 8.3, 5.88], [8.72, 8.8, 3.19], [3.22, 9.38, 8.42], [8.31, 0.11, 4.06], [9.28, 5.79, 1.26], [1.29, 0.14, 8.97], [7.61, 6.28, 3.92], [9.52, 2.14, 2.87], [8.49, 2.16, 6.79], [4.59, 7.52, 2.03], [3.72, 9.31, 0.21], [11.16, 7.47, 11.22], [7.09, 2.04, 1.5], [5.66, 8.72, 7.92], [1.28, 3.16, 3.46], [0.9, 10.36, 0.61], [3.09, 2.32, 9.93], [7.27, 5.74, 8.11], [11.0, 10.92, 3.68], [10.29, 1.59, 10.51], [10.29, 4.0, 5.12], [2.31, 8.13, 3.83], [4.25, 10.18, 2.99], [7.22, 0.05, 10.8], [3.94, 2.89, 4.78], [2.94, 1.09, 3.1], [2.13, 4.04, 5.99], [4.51, 3.09, 7.77], [2.4, 6.74, 10.81], [5.67, 4.51, 5.47], [6.0, 2.35, 10.16], [7.38, 3.01, 4.07], [8.51, 8.89, 11.04], [4.03, 5.83, 7.03], [1.07, 6.89, 6.6], [3.54, 5.7, 4.19], [4.74, 0.71, 0.92], [6.65, 5.08, 1.33], [9.18, 10.84, 1.42], [10.29, 6.94, 4.72], [3.63, 3.62, 1.73], [8.68, 3.6, 9.5], [11.04, 3.52, 8.37], [1.59, 2.06, 0.79], [9.86, 6.82, 8.12], [4.5, 0.28, 8.9], [11.21, 4.56, 10.92], [0.71, 5.95, 1.97], [4.56, 5.15, 9.86], [6.39, 11.34, 7.01], [0.55, 8.78, 8.77], [4.99, 7.98, 4.84], [9.26, 10.15, 8.43], [6.51, 7.13, 10.59], [6.49, 9.57, 1.46], [2.18, 4.58, 8.78], [4.09, 10.38, 6.02]]}}, "density": {"method": "The volume that VASP's r²SCAN+rVV10 gave after the learned potential's quench.", "known_error": "It was 4% from the measured density (root mean square) in 45 oxide glasses and dense films.", "g_per_cm3": 5.19}, "thermal_conductivity": {"method": "Calculated by the harmonic theory of Allen and Feldman, in r²SCAN+rVV10 without spin, by our plane-wave PAW DFT code. That relaxed the cell's atoms again at its volume, to 0.003 eV/Å, and found its force constants by perturbation theory, at 500 eV and Γ. They were interpolated to 4×4×4 wavevectors, with the long-ranged forces of the Born charges. A mode's diffusivity sums its couplings to the others by the heat flux, and we gave that sum's delta function a Gaussian's standard deviation of 1 meV, which is four spacings of the lower half of the modes. The modes have Bose–Einstein statistics, and the structure is frozen at every temperature. Anharmonicity, the long free paths of sound waves, any electrons' heat and a film's interfaces are left out.", "known_error": "It usually reads low, and it failed its check on films. For about 55 bulk oxide glasses at room temperature, it gave a median 0.8 of the measured value, and 0.65 to 1.1 for eight in ten. About a quarter of those were measured as diffusivities, which we multiplied by our own heat capacities. For 19 oxide and nitride films the median was 0.8 too, but that range was 0.5 to 1.6, and it predicted the changes between one laboratory's films no better than assuming none. In–Zn and In–Ga–Zn oxides read 0.45 to 0.75, and no oxide of Hf or Zr could be checked. Other temperatures are nearly unchecked, and the cold values can be much lower still, as Si₃N₄'s was at 100 K.", "at_300_k_w_per_m_k": 0.754, "along_x_y_and_z_at_300_k_w_per_m_k": [0.734, 0.781, 0.745], "by_temperature_w_per_m_k": {"100 K": 0.395, "150 K": 0.54, "200 K": 0.639, "250 K": 0.707, "300 K": 0.754, "400 K": 0.811, "500 K": 0.842, "600 K": 0.861}}, "dielectric_response": {"method": "Perturbation theory in r²SCAN+rVV10 by our DFT code, on a shifted 2×2×2 mesh, with the ions' part from the harmonic modes at Γ. One soft mode can dominate that part in a cell.", "known_error": "These weren't themselves checked against measurements. In 356 oxide cells both constants were a median 2% above those of a method in VASP, whose static constant erred by about 25% against measured oxides. That one was 1.6 to 1.8 times too high for five of nine films with much La or Zr, and only 0.4 to 0.6 of the four highest measured constants, those of Nb₂O₅, SrTa₂O₆, LaLuO₃ and a bismuth borate.", "electronic_dielectric_constant": 3.67, "static_dielectric_constant": 19.7, "mean_born_charges_e": {"Al": 2.63, "La": 4.0, "O": -2.28}}, "run_times": ["r²SCAN+rVV10 relaxation, perturbation theory with a field and Allen–Feldman sums in our DFT code (100 atoms): 601 s on 16 vCPUs (AMD EPYC)."]}